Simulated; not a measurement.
{"formula": "C4O4N4Cl2", "space_group": "P2_1/c", "property": "electric field gradients and quadrupole couplings", "method": {"name": "r²SCAN+rVV10", "program": "dft", "known_error": "In our tests on 74 crystals, 83 quadrupole couplings of various elements lay typically 10% from the measured ones, and within 25% four times in five, though small ones can be far off."}, "notes": ["The gradients are for atoms at rest. Vzz is the tensor's principal value of largest size. A coupling is the size of eQVzz/h, for the isotope's tabulated quadrupole moment Q (Stone, IAEA, INDC(NDS)-0833, 2021). A site's number counts its element's sites in the structure's order.", "The remaining notes are on the crystal's structure and ground state.", "In a crystal of molecules, the gap in r²SCAN+rVV10 was typically 35 to 45% narrower than by G₀W₀ in our tests."], "caution": "Some of these results are doubtful; see the notes after them.", "values": {"sites": {"C1": {"Vzz_1e21_V_per_m2": 1.89, "asymmetry": 0.28}, "C2": {"Vzz_1e21_V_per_m2": 1.01, "asymmetry": 0.91}, "C3": {"Vzz_1e21_V_per_m2": 2.5, "asymmetry": 0.68}, "C4": {"Vzz_1e21_V_per_m2": 2.61, "asymmetry": 0.39}, "O1": {"Vzz_1e21_V_per_m2": 19.9, "asymmetry": 0.78, "isotope": "17O", "quadrupole_coupling_size_MHz": 12.3, "highest_NQR_line_MHz": 3.38}, "O2": {"Vzz_1e21_V_per_m2": 20.7, "asymmetry": 0.36, "isotope": "17O", "quadrupole_coupling_size_MHz": 12.8, "highest_NQR_line_MHz": 3.75}, "O3": {"Vzz_1e21_V_per_m2": 18.3, "asymmetry": 0.21, "isotope": "17O", "quadrupole_coupling_size_MHz": 11.3, "highest_NQR_line_MHz": 3.37}, "O4": {"Vzz_1e21_V_per_m2": 18.7, "asymmetry": 0.28, "isotope": "17O", "quadrupole_coupling_size_MHz": 11.6, "highest_NQR_line_MHz": 3.42}, "N1": {"Vzz_1e21_V_per_m2": -5.8, "asymmetry": 0.95, "isotope": "14N", "quadrupole_coupling_size_MHz": 2.87, "highest_NQR_line_MHz": 2.83}, "N2": {"Vzz_1e21_V_per_m2": 10.0, "asymmetry": 0.76, "isotope": "14N", "quadrupole_coupling_size_MHz": 4.95, "highest_NQR_line_MHz": 4.65}, "N3": {"Vzz_1e21_V_per_m2": -3.92, "asymmetry": 0.46, "isotope": "14N", "quadrupole_coupling_size_MHz": 1.94, "highest_NQR_line_MHz": 1.68}, "N4": {"Vzz_1e21_V_per_m2": -3.46, "asymmetry": 0.58, "isotope": "14N", "quadrupole_coupling_size_MHz": 1.71, "highest_NQR_line_MHz": 1.53}, "Cl1": {"Vzz_1e21_V_per_m2": 40.0, "asymmetry": 0.13, "Vzz_axis": "towards a neighbouring C", "isotope": "35Cl", "quadrupole_coupling_size_MHz": 79.1, "highest_NQR_line_MHz": 39.7}, "Cl2": {"Vzz_1e21_V_per_m2": 39.2, "asymmetry": 0.13, "Vzz_axis": "towards a neighbouring C", "isotope": "35Cl", "quadrupole_coupling_size_MHz": 77.5, "highest_NQR_line_MHz": 38.9}}}, "structure": {"cell": {"a": 9.044, "b": 5.974, "c": 15.617, "beta": 114.92}, "sites": [["C", "4e", 0.1985, 0.185, 0.222], ["C", "4e", 0.2019, 0.1057, 0.1374], ["C", "4e", 0.2701, 0.0746, 0.3103], ["C", "4e", 0.2768, 0.6006, 0.6332], ["O", "4e", 0.0774, 0.0808, 0.6007], ["O", "4e", 0.0867, 0.5229, 0.2464], ["O", "4e", 0.4116, 0.7486, 0.8766], ["O", "4e", 0.4116, 0.6015, 0.2264], ["N", "4e", 0.1213, 0.1196, 0.7027], ["N", "4e", 0.1306, 0.245, 0.0669], ["N", "4e", 0.3398, 0.6194, 0.8131], ["N", "4e", 0.3398, 0.7212, 0.7101], ["Cl", "4e", 0.2721, 0.1816, 0.411], ["Cl", "4e", 0.2954, 0.6866, 0.5351]], "relaxed_in": "r²SCAN+rVV10", "starting_structure": "a measured one from the Crystallography Open Database"}, "ground_state": {"method": "r²SCAN+rVV10", "program": "dft", "energy_above_hull_meV_per_atom": 775, "magnetic_order": "none"}, "notes_on_the_results": {"notes": ["By Löwdin's projections, Cl1's p orbital along the axis of Vzz holds 1.20 electrons, and the two across it 1.91 each on average; Cl2's p orbital along the axis of Vzz holds 1.21 electrons, and the two across it 1.91 each on average. These counts move charge from anions to cations, so they compare only between sites with like neighbours, and to about 0.03 electron. In our tests such counts followed large changes of a gradient, but not always those of about 10%.", "Where the asymmetry is near 1, Vzz's sign and axis say little."]}, "run_times": {"this_property": ["r²SCAN+rVV10 single point with electric field gradients (56 atoms, 48 k-points): 78 s on 16 vCPUs (Intel Xeon).", "r²SCAN+rVV10 single point (56 atoms, 48 k-points): 25 s on 16 vCPUs (AMD EPYC).", "Together these used 27 vCPU-minutes."]}}